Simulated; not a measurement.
{"formula": "Y2PdAu3Ga4", "space_group": "P-4m2", "property": "optical response and colour of a metal", "method": {"name": "r²SCAN", "program": "dft", "known_error": "In our tests on 21 metals, its reflectance near 633 nm missed the measured one by 4 percentage points in the median, but by 19 to 28 in copper, TiN and AuAl₂, and in an earlier test by 38 in VN."}, "notes": ["The spectrum is that of independent particles, without local fields or spin–orbit coupling. The free electrons' damping isn't calculated, but taken as 0.1 eV. The transitions between bands are smeared by 0.1 eV, and their lifetimes, which would smooth peaks and dips, are left out.", "A reflectance is a flat surface's at normal incidence, and the colour is that of its mirror reflection in daylight. They and ε are means over polarisations. The film is free-standing and has that mean ε, and the sunlight is AM1.5G. The sphere is far smaller than the wavelength, and a value for a range is a mean over photon energy.", "r²SCAN puts the filled d bands of Au too high, so any transitions from them begin too low, in a true metal by some tenths of an eV.", "The lowest plasmon is taken as the first energy at which ε₁ rises through zero with an ε₂ under 2, or under 5 if that zero is sharp. The strongest peak of energy loss can lie far higher. Over 8 eV ε₁ often grazes zero, so the plasmon can be many eV wide, and another zero could have counted. Its energy hasn't been tested against measurement."], "structure": {"cell": {"a": 4.232, "c": 10.736}, "sites": [["Y", "2g", 0, 0.5, 0.2464], ["Pd", "1a", 0, 0, 0], ["Au", "1b", 0.5, 0.5, 0], ["Au", "2g", 0, 0.5, 0.6395], ["Ga", "1c", 0.5, 0.5, 0.5], ["Ga", "1d", 0, 0, 0.5], ["Ga", "2g", 0, 0.5, 0.8702]], "relaxed_in": "r²SCAN", "starting_structure": "a calculated one from the Alexandria database"}, "values": {"unscreened_plasma_energy_of_free_electrons_eV": 5.24, "least_unscreened_plasma_energy_over_polarisations_eV": 4.53, "polarisation_of_plasmon_and_onset": "across c", "lowest_plasmon_eV": 13.32, "interband_onset_eV": null, "reflectance_percent": {"450 nm": 44, "550 nm": 54, "633 nm": 61, "650 nm": 61}, "permittivity_at_633_nm": {"ε1": -6.6, "ε2": 15}, "interband_ε2": {"0.5 eV": 69, "0.75 eV": 38, "1 eV": 26, "1.25 eV": 20, "1.5 eV": 19, "2 eV": 14, "3 eV": 10, "5 eV": 6.4}, "plasmonic_quality_−ε1/ε2_at_633_nm": 0.43, "colour_CIELAB": {"L*": 79, "a*": 2, "b*": 11, "C*": 11}, "sunlight_absorbed_by_an_opaque_piece_percent": 36, "daylight_through_a_10_nm_film_percent": 34, "width_of_hyperbolic_range_eV": 0.0, "absorption_of_a_small_sphere_in_water_um2_per_um3": {"400 to 700 nm": 22, "700 to 1350 nm": 5.6}, "mean_interband_ε2_from_800_to_2500_nm": 30}, "ground_state": {"method": "r²SCAN", "program": "dft", "energy_above_hull_meV_per_atom": 23, "magnetic_order": "none"}, "notes_on_the_results": {"notes": ["The free electrons' plasma energy is 5.24 eV (5.6 across c and 4.5 along c). The plasmon is given for light polarised across c, where the crystal conducts best. With the transitions between bands, the lowest plasmon lies at 13.32 eV, where that polarisation's ε₁ rises through zero and ε₂, with the free electrons' part, is 1.2.", "For light polarised across c, the ε₂ of the transitions between bands is already over 1 at 0.3 eV, the lowest energy that is looked at, so no onset is given. A clear window, in which it stays under 1 just above the plasmon, is looked for only where the plasmon lies under 5 eV.", "At 633 nm, depending on the polarisation, it reflects 59% across c and 65% along c, a contrast of 6 points.", "The absorption of a small sphere of it in water has no strong, clear peak between 0.5 and 5 eV, but rises to 77 μm² per μm³ by 5 eV. The sphere's plasmon needs ε₁ near −3.5 and a small ε₂.", "From 2.37 eV to 4.05 eV, ε₁ is negative for one polarisation and positive for another. But to count as hyperbolic it has to be larger in size than ε₂ in both, and no such range is 0.05 eV wide. Within that stretch it comes nearest at 2.72 eV, where ε is −2.2 + 9.6i across c and 1.6 + 11i along c."]}, "run_times": {"this_property": ["r²SCAN single point with independent-particle optics (10 atoms, 300 k-points, 75-point k-mesh for the optics, 149 bands, k·p interpolation between the k-points): 75 s on 4 vCPUs (AMD EPYC)."]}}